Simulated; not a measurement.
{"formula": "Au(AsF6)F", "space_group": "P2_1/c", "property": "Mössbauer parameters", "of": {"nucleus": "197Au"}, "method": {"name": "r²SCAN+rVV10", "program": "dft", "known_error": "Those of linear gold(I) were 11 to 38% too small, and those of square-planar gold(III) up to 1.9 mm/s off, most of all where the measured one is near zero. These runs use the DFT code's usual PAW data, as the ground state did."}, "notes": ["The hyperfine field rests on the calculated magnetic order, leaves out its orbital and dipolar parts, which can be as large, and isn't given as a value. It has hardly been tested at this nucleus, and may be several times off.", "Spin–orbit coupling is left out, which can move the gradients at and beside Au. In our tests it moved some heavy elements' by next to nothing, and Bi's in Bi₂Se₃ by over half.", "The gradients are those of the magnetic state, whose order, uneven filling of the orbitals or slight distortion can give a site a gradient or an asymmetry that the structure's symmetry forbids.", "The line was fitted to shifts from −1.47 to +2.45 mm/s, so one outside that range may be further off.", "The remaining notes are on the crystal's structure and ground state.", "Without a U, the gap in r²SCAN+rVV10 of a compound with moments on an open d shell can be several times too narrow.", "With spin–orbit coupling a gap in r²SCAN+rVV10 is usually too narrow, so it needn't be nearer the real one than the gap without.", "r²SCAN+rVV10 can choose the wrong magnetic order, or give one to a crystal that really has none."], "caution": "The crystal's structure or ground state is in some doubt; see the notes after the results.", "structure": {"cell": {"a": 7.617, "b": 9.365, "c": 7.751, "beta": 110}, "sites": [["Au", "4e", 0.1888, 0.2508, 0.39], ["As", "4e", 0.3272, 0.5546, 0.1897], ["F", "4e", 0.1755, 0.6973, 0.1341], ["F", "4e", 0.1702, 0.0255, 0.7944], ["F", "4e", 0.1792, 0.0263, 0.4769], ["F", "4e", 0.1766, 0.177, 0.1362], ["F", "4e", 0.4546, 0.6268, 0.3962], ["F", "4e", 0.4634, 0.626, 0.0773], ["F", "4e", 0.4507, 0.1025, 0.7349]], "relaxed_in": "r²SCAN+rVV10", "starting_structure": "a guess, made by putting other elements into another crystal's structure, and relaxing or resizing it with learned potentials"}, "values": {"sites": {"Au": {"isomer_shift_mm_per_s": null, "quadrupole_splitting_mm_per_s": -2.3, "Vzz_1e21_V_per_m2": -20.9, "asymmetry": 0.47, "Vzz_axis": "at 85° to its shortest bond (to F)", "contact_hyperfine_field_T": null}}}, "ground_state": {"method": "r²SCAN+rVV10", "program": "dft", "energy_above_hull_meV_per_atom": 10, "magnetic_order": "antiferromagnetic"}, "notes_on_the_results": {"notes": ["The parameters are for atoms at rest. Velocities are for the γ ray of 77.3 keV. The splitting has the sign of eQVzz, for the ground level's tabulated quadrupole moment Q of +547 mb (Stone, IAEA, INDC(NDS)-0833, 2021).", "At Au the isomer shift comes out as −6.17 mm/s.", "At Au the calculation gives a contact hyperfine field of size 67.9 T.", "By Löwdin's projections in the DFT code, Au's d orbitals hold 9.23 electrons, and dxy + dx²−y² − (dxz + dyz)/2 − dz² is −0.60, with z along the axis of Vzz. These counts move charge from anions to cations, so they compare only between sites with like neighbours, and to about 0.03 electron. A positive imbalance makes Vzz more positive, but uneven p orbitals, which aren't counted, often outweigh it.", "The isomer shift is against a source in Pt, from the density at the nucleus by a straight line that is fitted to the measured shifts of 12 sites. It misses those by nearly a fifth of their range, so the shift isn't given as a value.", "The remaining notes are on the crystal's structure and ground state.", "Learned potentials relaxed some other structures of this formula and put them higher, and DFT didn't calculate them, so one may still be lower.", "The ground state's band edges weren't searched for again with spin–orbit coupling, so its gap with that may be too wide."]}, "run_times": {"this_property": ["r²SCAN+rVV10 single point with electric field gradients (36 atoms, 72 k-points, spin-polarised): 3.4 min on 16 vCPUs (Intel Xeon).", "r²SCAN+rVV10 single point (36 atoms, 72 k-points, spin-polarised): 3.1 min on 16 vCPUs (AMD EPYC).", "Together these used 1.7 vCPU-hours."]}}